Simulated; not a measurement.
{"formula": "Ta2RuTe4", "space_group": "P-1", "property": "Mössbauer parameters", "of": {"nucleus": "99Ru"}, "method": {"name": "r²SCAN+rVV10", "program": "dft", "known_error": "In our tests its isomer shifts missed 11 measured ones by 0.06 mm/s on average, of a range of 1.9."}, "notes": ["The parameters are for atoms at rest. Velocities are for the γ ray of 89.4 keV. The coupling is eQVzz, for the excited level's tabulated quadrupole moment Q of +231 mb (Stone, IAEA, INDC(NDS)-0833, 2021).", "The isomer shift is against Ru metal, from the density at the nucleus by a straight line that is fitted to the measured shifts of 11 sites. Four of those are complex ions, which we calculated in salts of our own choice. We haven't compared this nucleus's calculated couplings with measured ones.", "Spin–orbit coupling is left out, which can move the gradients at and beside Ta and Te. In our tests it moved some heavy elements' by next to nothing, and Bi's in Bi₂Se₃ by over half.", "Where the asymmetry is near 1, the signs and Vzz's axis say little."], "values": {"sites": {"Ru": {"isomer_shift_mm_per_s": -0.45, "quadrupole_coupling_mm_per_s": -0.13, "Vzz_1e21_V_per_m2": -1.62, "asymmetry": 0.96, "Vzz_axis": "at 40° to its shortest bond (to Te)"}}}, "structure": {"cell": {"a": 7.165, "b": 7.159, "c": 7.203, "alpha": 93.76, "beta": 93.81, "gamma": 92.27}, "sites": [["Ru", "2i", 0.0455, 0.4085, 0.251], ["Ta", "2i", 0.0812, 0.77, 0.4555], ["Ta", "2i", 0.2721, 0.4668, 0.5917], ["Te", "2i", 0.1189, 0.2849, 0.8875], ["Te", "2i", 0.2485, 0.1212, 0.3899], ["Te", "2i", 0.2836, 0.7989, 0.8015], ["Te", "2i", 0.3681, 0.6165, 0.2592]], "relaxed_in": "r²SCAN+rVV10", "starting_structure": "a guess, made by putting other elements into another crystal's structure, and relaxing or resizing it with learned potentials"}, "ground_state": {"method": "r²SCAN+rVV10", "program": "dft", "energy_above_hull_meV_per_atom": 11, "magnetic_order": "none"}, "notes_on_the_results": {"notes": ["By Löwdin's projections, Ru's d orbitals hold 7.39 electrons, and dxy + dx²−y² − (dxz + dyz)/2 − dz² is −0.01, with z along the axis of Vzz. These counts move charge from anions to cations, so they compare only between sites with like neighbours, and to about 0.03 electron. A positive imbalance makes Vzz more positive, but uneven p orbitals, which aren't counted, often outweigh it."]}, "run_times": {"this_property": ["r²SCAN+rVV10 single point with electric field gradients, 2 runs (14 atoms): 29 s (250 k-points) and 49 s (540 k-points) on 16 vCPUs (AMD EPYC).", "r²SCAN+rVV10 single point (14 atoms, 250 k-points): 51 s on 16 vCPUs (AMD EPYC).", "Together these used 34 vCPU-minutes."]}}